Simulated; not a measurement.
{"formula": "NiCu14Au", "space_group": "Amm2", "property": "Bader charges", "method": {"name": "r²SCAN, with Bader's analysis of the density", "program": "our DFT code", "known_error": "In our tests on over 100 crystals, our DFT code's and VASP's mean charges of an element differed by 0.01 e in the median, and by about 0.3 e at most, in perchlorates, where our DFT code's match a calculation with all the electrons."}, "notes": ["Sites are numbered by element in the order of the structure's list, and are given only where an element's atoms differ by 0.05 e or more.", "A Bader charge is not an oxidation state: in a salt it's usually smaller, and in an alloy it also counts how the atoms share the space.", "Our own script averages the atoms' charges, and gives any maximum of the density on a bond between two like atoms of a non-metal or metalloid to those atoms.", "Electrons between the atoms, as in an electride, count as an atom's unless the density has a maximum there.", "The values leave out spin–orbit coupling."], "values": {"mean_charges_e": {"Ni": 0.0, "Cu": 0.04, "Au": -0.59}, "charges_of_unlike_sites_e": {"Cu1": 0.0, "Cu2": 0.0, "Cu3": 0.01, "Cu4": 0.06, "Cu5": 0.11, "Cu6": 0.01, "Cu7": 0.05}, "mean_basin_volumes_Å3": {"Ni": 11.4, "Cu": 11.5, "Au": 17.1}}, "structure": {"cell": {"a": 8.342, "b": 5.126, "c": 8.832}, "sites": [["Ni", "2a", 0, 0, 0], ["Cu", "2b", 0.5, 0, 0.1649], ["Cu", "2b", 0.5, 0, 0.6655], ["Cu", "4c", 0.2493, 0, 0.8329], ["Cu", "4c", 0.2568, 0, 0.3296], ["Cu", "4d", 0, 0.2493, 0.2494], ["Cu", "4e", 0.5, 0.2486, 0.9142], ["Cu", "8f", 0.2557, 0.2448, 0.0831], ["Au", "2a", 0, 0, 0.4997]], "relaxed_in": "r²SCAN", "starting_structure": "a calculated one from the Alexandria database"}, "ground_state": {"method": "r²SCAN", "program": "our DFT code", "energy_above_hull_meV_per_atom": 27, "magnetic_order": "none"}, "run_times": {"this_property": ["Our DFT code, r²SCAN single point with Bader charges (16 atoms, 1,200 k-points): 53 s on 16 vCPUs (AMD EPYC)."]}}